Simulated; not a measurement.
{"series": "Binding of L, with a charge of −1, to give Hf(IV) with 2 × L, at a net charge of +2", "what_changes": "the ligand L", "about": "These values are gathered from the members' own records, and the series may have further members that aren't given here. A pair of members is compared in the methods that have both. The methods disagree on it if two put it in opposite orders, each by more than any stated margin, and it's otherwise too close to tell if one is within that margin. Signs are counted likewise. A percentage is null where the mean size is within the margin. Agreement between methods doesn't show that they're right.", "quantities": [{"quantity": "log₁₀ K of binding, with 12 outer waters", "methods_and_checks": ["Single points in def2-TZVPD and SMD water, with any CCSD(T) in a local approximation (DLPNO) and near its basis limit, on B3LYP-D4's structures and vibrations of the lowest forms that a learned potential proposed, at 25 °C. Any CCSD(T) has ωB97M-V's outer waters. All methods share their arrangements, which scatter by about 6 kJ/mol a solute, so small differences between members may be chance. Against 553 binding constants that were measured, or follow from measured constants, ωB97M-V's values with 12 outer waters were 2.5 powers of ten off on average (50% of their mean size), with a mean error of +1.8. The other methods' average misses were: PBE0-D3(BJ) 3.3, r²SCAN-D4 2.9, CCSD(T) 2.5 (on 131). Between like-charged cases that differ only in the ion or the ligand, the 2741 changes were off by 67% of their measured mean size, and 92% of the 1754 of a power of ten or more had the right sign. Within one oxidation state, the 2708 changes were off by 67% of their measured mean size, and 92% of the 1736 of a power of ten or more had the right sign. The check of ωB97M-V, whose marks were 2 powers of ten, 50% and 85%, was missed."], "members": [{"member": "chloride, as Cl⁻", "note": "[HfCl(H₂O)₇]³⁺ + Cl⁻ ⇌ [HfCl₂(H₂O)₅]²⁺ + 2 H₂O.", "ωB97M-V": 0.6, "PBE0-D3(BJ)": 3.2, "r²SCAN-D4": 1.4, "CCSD(T)": 3.5}, {"member": "fluoride, as F⁻", "note": "[HfF(H₂O)₇]³⁺ + F⁻ ⇌ [HfF₂(H₂O)₆]²⁺ + H₂O.", "ωB97M-V": 5.4, "PBE0-D3(BJ)": 4.2, "r²SCAN-D4": 4.7, "CCSD(T)": 7.9}], "agreement": {"margin": 0.5, "all methods": {"on_each_member's_sign": {"agree": 2, "disagree": 0}, "on_each_pair's_order": {"agree": 1, "disagree": 0}}, "PBE0-D3(BJ) against ωB97M-V": {"on_each_member's_sign": {"agree": 2, "disagree": 0}, "on_each_pair's_order": {"agree": 1, "disagree": 0}, "mean_difference": 0.7, "mean_absolute_difference_as_percent_of_the_mean_size": 63.3, "mean_absolute_difference_in_changes_between_members_as_percent_of_their_mean_size": 79.2}, "r²SCAN-D4 against ωB97M-V": {"on_each_member's_sign": {"agree": 2, "disagree": 0}, "on_each_pair's_order": {"agree": 1, "disagree": 0}, "mean_difference": 0.05, "mean_absolute_difference_as_percent_of_the_mean_size": 25.0, "mean_absolute_difference_in_changes_between_members_as_percent_of_their_mean_size": 31.2}, "CCSD(T) against ωB97M-V": {"on_each_member's_sign": {"agree": 2, "disagree": 0}, "on_each_pair's_order": {"agree": 1, "disagree": 0}, "mean_difference": 2.7, "mean_absolute_difference_as_percent_of_the_mean_size": 90.0, "mean_absolute_difference_in_changes_between_members_as_percent_of_their_mean_size": 8.3}}}, {"quantity": "log₁₀ K of binding, with no outer waters", "methods_and_checks": ["Single points in def2-TZVPD and SMD water, with any CCSD(T) in a local approximation (DLPNO) and near its basis limit, on B3LYP-D4's structures and vibrations of the lowest forms that a learned potential proposed, at 25 °C. Each species' form was chosen by ωB97M-V, allowing for outer waters, and so needn't be its lowest without them, or in another method. Against 553 binding constants that were measured, or follow from measured constants, ωB97M-V's values with no outer waters were 9.3 powers of ten off on average (185% of their mean size), with a mean error of +9.3. The other methods' average misses were: PBE0-D3(BJ) 10.0, r²SCAN-D4 10.1, LC-ωPBE-D3(BJ) 10.4, CCSD(T) 9.1 (on 188). Between like-charged cases that differ only in the ion or the ligand, the 2741 changes were off by 121% of their measured mean size, and 93% of the 1754 of a power of ten or more had the right sign. Within one oxidation state, the 2708 changes were off by 120% of their measured mean size, and 93% of the 1736 of a power of ten or more had the right sign. The check of ωB97M-V, whose marks were 2 powers of ten, 50% and 85%, was missed."], "members": [{"member": "chloride, as Cl⁻", "note": "[HfCl(H₂O)₇]³⁺ + Cl⁻ ⇌ [HfCl₂(H₂O)₅]²⁺ + 2 H₂O.", "ωB97M-V": 8.0, "PBE0-D3(BJ)": 10.2, "r²SCAN-D4": 8.9, "LC-ωPBE-D3(BJ)": 9.7, "CCSD(T)": 10.9}, {"member": "fluoride, as F⁻", "note": "[HfF(H₂O)₇]³⁺ + F⁻ ⇌ [HfF₂(H₂O)₆]²⁺ + H₂O.", "ωB97M-V": 27.0, "PBE0-D3(BJ)": 27.2, "r²SCAN-D4": 28.5, "LC-ωPBE-D3(BJ)": 26.2, "CCSD(T)": 29.5}], "agreement": {"margin": 0.5, "all methods": {"on_each_member's_sign": {"agree": 2, "disagree": 0}, "on_each_pair's_order": {"agree": 1, "disagree": 0}}, "PBE0-D3(BJ) against ωB97M-V": {"on_each_member's_sign": {"agree": 2, "disagree": 0}, "on_each_pair's_order": {"agree": 1, "disagree": 0}, "mean_difference": 1.2, "mean_absolute_difference_as_percent_of_the_mean_size": 6.9, "mean_absolute_difference_in_changes_between_members_as_percent_of_their_mean_size": 10.5}, "r²SCAN-D4 against ωB97M-V": {"on_each_member's_sign": {"agree": 2, "disagree": 0}, "on_each_pair's_order": {"agree": 1, "disagree": 0}, "mean_difference": 1.2, "mean_absolute_difference_as_percent_of_the_mean_size": 6.9, "mean_absolute_difference_in_changes_between_members_as_percent_of_their_mean_size": 3.2}, "LC-ωPBE-D3(BJ) against ωB97M-V": {"on_each_member's_sign": {"agree": 2, "disagree": 0}, "on_each_pair's_order": {"agree": 1, "disagree": 0}, "mean_difference": 0.45, "mean_absolute_difference_as_percent_of_the_mean_size": 7.1, "mean_absolute_difference_in_changes_between_members_as_percent_of_their_mean_size": 13.2}, "CCSD(T) against ωB97M-V": {"on_each_member's_sign": {"agree": 2, "disagree": 0}, "on_each_pair's_order": {"agree": 1, "disagree": 0}, "mean_difference": 2.7, "mean_absolute_difference_as_percent_of_the_mean_size": 15.4, "mean_absolute_difference_in_changes_between_members_as_percent_of_their_mean_size": 2.1}}}, {"quantity": "the product's shortest bond from the centre to that ligand, in Å", "methods_and_checks": ["B3LYP-D4 in C-PCM water, with no outer waters. Each species' form was chosen by ωB97M-V, allowing for outer waters, and so needn't be its lowest without them, or in another method."], "members": [{"member": "chloride, as Cl⁻", "note": "In [HfCl₂(H₂O)₅]²⁺.", "B3LYP-D4": 2.417}, {"member": "fluoride, as F⁻", "note": "In [HfF₂(H₂O)₆]²⁺.", "B3LYP-D4": 1.975}]}]}